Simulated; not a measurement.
{"formula": "AgGaSiS4", "space_group": "I-4", "property": "electronic permittivity and Born charges", "method": {"name": "HSE06 perturbation theory, with the ions held, on the structure from r²SCAN", "program": "dft", "known_error": "In our tests of HSE06 on 19 crystals without moments, the electronic permittivity was typically 2% from the measured one, and at worst 35% too low."}, "notes": ["The indices and the reflectance, at normal incidence, hold well below the gap and above the vibrations, and the polarisability is by Clausius and Mossotti's relation. A single permittivity is a mean over directions, and the single index and the reflectance follow from the mean electronic permittivity. The principal indices are listed lowest first, and the birefringence is their spread.", "Tensors have x along a and y in the plane of a and b, and a Born tensor is that of the atom at its site's listed position, with a row for each direction of the field.", "The structure's stability wasn't tested in HSE06.", "The remaining notes are on the crystal's structure and ground state.", "r²SCAN puts Cu's and Ag's filled d levels too high, so such a compound's gap is typically 0.6 to 1.1 eV too narrow, and can close."], "caution": "Some of these results are doubtful; see the notes after them.", "values": {"electronic_permittivity": 5.15, "refractive_index": 2.27, "principal_refractive_indices": [2.258, 2.276, 2.276], "birefringence": 0.018, "reflectance_below_the_gap": 0.151, "electronic_polarisability_Å3_per_formula_unit": 21.5, "electronic_permittivity_tensor": [[5.18, 0, 0], [0, 5.18, 0], [0, 0, 5.1]], "born_charges_e": [{"site": "Ag", "mean": 1.04, "tensor": [[1.12, 0.04, 0], [-0.04, 1.12, 0], [0, 0, 0.89]]}, {"site": "Ga", "mean": 2.83, "tensor": [[2.86, -0.6, 0], [0.6, 2.86, 0], [0, 0, 2.79]]}, {"site": "Si", "mean": 2.93, "tensor": [[2.84, 0.52, 0], [-0.52, 2.84, 0], [0, 0, 3.1]]}, {"site": "S", "mean": -1.7, "tensor": [[-1.42, -0.01, -0.17], [-0.03, -1.99, 0.77], [-0.33, 0.79, -1.69]]}]}, "structure": {"cell": {"a": 5.735, "c": 9.425}, "sites": [["Ag", "2a", 0, 0, 0], ["Ga", "2b", 0, 0, 0.5], ["Si", "2c", 0, 0.5, 0.25], ["S", "8g", 0.2093, 0.253, 0.3617]], "relaxed_in": "r²SCAN", "starting_structure": "a calculated one from the Alexandria database"}, "ground_state": {"method": "r²SCAN", "program": "dft", "energy_above_hull_meV_per_atom": 0, "magnetic_order": "none"}, "notes_on_the_results": {"notes": ["Those differ slightly, which adds to the error of any difference between the runs, and can by itself fail a check.", "The field's first k-mesh was too coarse, so HSE06's response is from a finer one."]}, "run_times": {"this_property": ["HSE06 single point (7 atoms, 16 k-points): 7 s on 16 vCPUs (AMD EPYC).", "HSE06 DFPT permittivity and Born charges with their ground state (7 atoms, 16 k-points): 2.5 min on 16 vCPUs (AMD EPYC).", "HSE06 DFPT permittivity and Born charges with their ground state (7 atoms, 4×4×4 k-mesh, further k-points of its own for the field's response): 46 s on 16 vCPUs (AMD EPYC).", "Together these used 55 vCPU-minutes."]}}